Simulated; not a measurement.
{"series": "Capture at the (+1/0) level of O_C in diamond, alone and with a neighbouring defect", "what_changes": "the neighbour", "about": "These values are gathered from the members' own records, and the series may have further members that aren't given here. A pair of members is compared in the methods that have both. The methods disagree on it if two put it in opposite orders, each by more than any stated margin, and it's otherwise too close to tell if one is within that margin. Signs are counted likewise. A percentage is null where the mean size is within the margin. Agreement between methods doesn't show that they're right.", "quantities": [{"quantity": "the level above the valence band, in eV", "methods_and_checks": ["DFT, in supercells of 120 to 224 sites, with the screened hybrid HSE06, r²SCAN with 1/ε∞ of exact exchange (DD-r²SCAN), the middle-range hybrid HISS and plain r²SCAN. Each has its own band edges and its own curves, along the line between the two charges' minima. A small v is a vacancy. HSE06's levels passed their lab check, missing 55 measured ones, mostly in Si, Ge and GaN, by 0.13 eV on average (10% of the gap), while HISS's and r²SCAN's failed it. HSE06's differences within a host missed by 0.14 eV, nearly their own mean size, its only three in oxides were about 0.4 eV too shallow, and no gate oxide or silicon nitride was checked."], "members": [{"member": "O_C", "note": "Its own record has further notes.", "HSE06": 2.08, "HISS": 2.37}, {"member": "O_C–v_C", "note": "Its own record has further notes.", "HSE06": 1.75, "HISS": 2.17}, {"member": "Be_C–O_C", "HSE06": 0.38, "HISS": 0.59}, {"member": "B_C–O_C", "note": "Its own record has further notes.", "HSE06": 1.29, "HISS": 1.5}, {"member": "N_C–O_C", "note": "Its own record has further notes.", "HSE06": 2.43, "HISS": 2.73}, {"member": "O_C–O_C", "note": "Its own record has further notes.", "HSE06": 2.17, "HISS": 2.45}, {"member": "Mg_C–O_C", "note": "Its own record has further notes.", "HSE06": 1.38, "HISS": 1.68}, {"member": "Al_C–O_C", "note": "Its own record has further notes.", "HSE06": 1.03, "HISS": 1.22}, {"member": "Ge_C–O_C", "note": "Its own record has further notes.", "HSE06": 2.1, "HISS": 2.59}, {"member": "O_C–Sn_C", "note": "Its own record has further notes.", "HSE06": 1.58, "HISS": 1.99}], "agreement": {"margin": 0.03, "all methods": {"on_each_member's_sign": {"agree": 10, "disagree": 0}, "on_each_pair's_order": {"agree": 43, "disagree": 1, "too_close_to_tell": 1}}, "HISS against HSE06": {"on_each_member's_sign": {"agree": 10, "disagree": 0}, "on_each_pair's_order": {"agree": 43, "disagree": 1, "too_close_to_tell": 1}, "mean_difference": 0.31, "mean_absolute_difference_as_percent_of_the_mean_size": 19.1, "mean_absolute_difference_in_changes_between_members_as_percent_of_their_mean_size": 16.0}}}, {"quantity": "the mean of the two charges' relaxation energies, in eV", "methods_and_checks": ["DFT, in supercells of 120 to 224 sites, with the screened hybrid HSE06, r²SCAN with 1/ε∞ of exact exchange (DD-r²SCAN), the middle-range hybrid HISS and plain r²SCAN. Each has its own band edges and its own curves, along the line between the two charges' minima. A small v is a vacancy. These missed their lab check: 20 in HSE06, mostly in GaN, were too large by 0.17 eV on average (53% of their mean), as an offset and not a factor, though changes within a host were good to 28%."], "members": [{"member": "O_C", "note": "Its own record has further notes.", "HSE06": 0.83, "HISS": 1.14}, {"member": "O_C–v_C", "note": "Its own record has further notes.", "HSE06": 0.11, "HISS": 0.12}, {"member": "Be_C–O_C", "HSE06": 0.31, "HISS": 0.41}, {"member": "B_C–O_C", "note": "Its own record has further notes.", "HSE06": 0.92, "HISS": 1.21}, {"member": "N_C–O_C", "note": "Its own record has further notes.", "HSE06": 1.18, "HISS": 1.45}, {"member": "O_C–O_C", "note": "Its own record has further notes.", "HSE06": 1.06, "HISS": 1.43}, {"member": "Mg_C–O_C", "note": "Its own record has further notes. r²SCAN's rests on an extended curve.", "HSE06": 0.16, "HISS": 0.23}, {"member": "Al_C–O_C", "note": "Its own record has further notes.", "HSE06": 0.92, "HISS": 1.18}, {"member": "Ge_C–O_C", "note": "Its own record has further notes.", "HSE06": 0.94, "HISS": 1.07}, {"member": "O_C–Sn_C", "note": "Its own record has further notes.", "HSE06": 0.75, "HISS": 0.92}]}, {"quantity": "the classical barrier to capturing a hole, in eV, where the level is in the gap and the curves give one under 2.5", "methods_and_checks": ["DFT, in supercells of 120 to 224 sites, with the screened hybrid HSE06, r²SCAN with 1/ε∞ of exact exchange (DD-r²SCAN), the middle-range hybrid HISS and plain r²SCAN. Each has its own band edges and its own curves, along the line between the two charges' minima. A small v is a vacancy. These missed their lab check: half of 16 in HSE06 were 0.12 to 2.3 eV where the measured activation energy is under 0.09, so a high one doesn't show that the real capture is slow."], "members": [{"member": "O_C", "note": "Its own record has further notes. HSE06's is not found, as the level stops moving."}, {"member": "O_C–v_C", "note": "Its own record has further notes. HSE06's is over 2.5. r²SCAN's rests on an extended curve."}, {"member": "Be_C–O_C", "note": "HSE06's, DD-r²SCAN's and HISS's rest on an extended curve.", "HSE06": 0.01, "HISS": 0.04}, {"member": "B_C–O_C", "note": "Its own record has further notes. HSE06's is not found, as the level stops moving."}, {"member": "N_C–O_C", "note": "Its own record has further notes. HSE06's is not found, as the level stops moving."}, {"member": "O_C–O_C", "note": "Its own record has further notes. HSE06's is not found, as the level stops moving."}, {"member": "Mg_C–O_C", "note": "Its own record has further notes. HSE06's is over 2.5."}, {"member": "Al_C–O_C", "note": "Its own record has further notes. HSE06's is not found, as the level stops moving."}, {"member": "Ge_C–O_C", "note": "Its own record has further notes. HSE06's is 0.2 to 0.5, by where the extension begins. r²SCAN's rests on an extended curve. In HSE06 the range of the hole's barrier includes an extension from a point at which two orbitals seem to mix, which tends to be too high."}, {"member": "O_C–Sn_C", "note": "Its own record has further notes. HSE06's is 0.4 to over 2.5, by where the extension begins. In HSE06 the range of the hole's barrier includes an extension from a point at which two orbitals seem to mix, which tends to be too high."}]}]}